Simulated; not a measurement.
{"formula": "NiFe2O4", "space_group": "Imma", "property": "the elastic constants, and the bulk, shear and Young's moduli", "method": {"name": "small strains, starting from the crystal as relaxed in vdW-DF2", "program": "VASP 6.6.1", "run_in": "vdW-DF2", "as_run": ["VASP strained the relaxed crystal, in vdW-DF2."], "by_quantity": ["elastic constant C₁₁, elastic constant C₁₂, elastic constant C₁₃, elastic constant C₃₃, elastic constant C₄₄, elastic constant C₆₆: vdW-DF2; in the model cell's axes, which needn't be the real crystal's"], "in_general": "The cell is strained slightly along each independent direction, its atoms are relaxed, and the elastic constants are read from the stresses, in the ground state's own method and magnetic order. The moduli are Hill's means for a dense polycrystal at 0 K. They say how a perfect crystal gives at first, and nothing of when it yields or breaks. Our DFT code, VASP or ABINIT gives the forces and stresses, and our own scripts fit the constants to them. Outside our DFT code they also relax the atoms, and they correct VASP's stress for its cutoff.", "caveats": ["The ground state's runs didn't search the filling of the open d or f shell, so a state of lower energy, perhaps with a gap, may have been missed.", "The real crystal is a cubic inverse spinel, with Ni and Fe mixed on the octahedral sites. This is an ordered model of it, in Imma, whose a and b axes lie at 45° to the cube's."]}, "notes": ["VASP strained the relaxed crystal, in vdW-DF2."], "values": {"bulk_modulus_in_GPa": 156, "shear_modulus_in_GPa": 61, "Young's_modulus_in_GPa": 162}, "structure": {"cell": {"a": 6.01, "b": 6.04, "c": 8.463}, "sites": [["Ni", "4a", 0, 0, 0], ["Fe", "4c", 0.25, 0.25, 0.25], ["Fe", "4e", 0, 0.25, 0.6234], ["O", "8h", 0, 0.0116, 0.2488], ["O", "8i", 0.2417, 0.25, 0.0086]], "relaxed_in": "vdW-DF2", "starting_structure": "a calculated one from the Materials Project"}, "notes_on_the_results": {"notes": ["Elastic constants in GPa (atoms relaxed under strains of about 2%, x along a and y in the plane of a and b): C₁₁ = 242, C₁₂ = 97.8, C₁₃ = 116, C₂₂ = 251, C₂₃ = 129, C₃₃ = 223, C₄₄ = 67.7, C₅₅ = 68.8, C₆₆ = 49.0.", "A polycrystal, by Hill's mean: bulk modulus 156 GPa, shear modulus 61.0 GPa, Young's modulus 162 GPa, Poisson's ratio 0.33."]}, "run_times": {"this_calculation": ["The learned potential PET-OMat, finite-difference Hessian to precondition DFT's relaxation, 7 runs (14 atoms): 10 to 15 s each on 4 vCPUs, summing to 88 s.", "VASP, vdW-DF2 relaxation in a fixed cell for the elastic constants, 7 runs (14 atoms, 10×10×10 k-mesh, spin-polarised): from 26 min (2 steps) to 2.8 h (5 steps) on 16 vCPUs, summing to 14 h.", "Together these used 223 vCPU-hours."]}}